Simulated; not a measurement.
{"fragment": "cyclo[CCCHCHCH]", "formula": "C5H3", "face": "tetragonal MoSi₂(110)", "about": "Part of a network of reactions for the thermal atomic layer deposition of MoSi2 on itself. The slab was cut from the crystal at rev-vdW-DF2's lattice (a = 3.215, c = 7.867 Å), and is 6.8 Å thick, with its lowest 50% of atoms held and Mo and Si outermost. In rev-vdW-DF2 its surface energy is 8% above that of the lowest face that was tried, (112), at chemical potentials midway between those of the film's equilibria with its two neighbouring solids. In rev-vdW-DF2's tests of this slab with Cl, CO and an adatom, a finer k-mesh than the energies' moved an energy of adsorption by up to 0.005 eV (0.2%), a wider cell (where the site was the same) by 0.007 eV (0.3%), and more held layers by 0.04 eV (2.1%), where the percentages are of those energies' mean size. The film is taken to be this form of the crystal, though it may grow in another, or be amorphous.", "method": "Plane-wave PAW DFT. rev-vdW-DF2 made the structures and vibrations, from starts that learned potentials proposed, and r²SCAN+rVV10, optB88-vdW and RPBE are single points on those structures. optB88-vdW is close kin to rev-vdW-DF2, so their agreement shows little, and RPBE has no dispersion, so it binds large fragments too weakly. A star marks what is adsorbed. Each fragment is alone in its cell on a clean face, where a film that grows is crowded and rough. Energies are electronic, with no zero-point energy unless they say so. The slab is Mo28Si56, with its lowest 42 atoms held, in a cell of 1.25 nm² by 25 Å, with a dipole correction. Its k-mesh is 2×2 shifted for structures and 3×3 for energies, which are extrapolated from a Gaussian smearing of 0.2 eV. Each energy had a search for lower electronic states. rev-vdW-DF2's also tested for a magnet, and the other methods have spin only where it found one. Free molecules and solids were relaxed in rev-vdW-DF2 too, in cells and meshes of their own, and each method has one cutoff for them and the slab. Atoms count as bonded within 1.22 times the sum of their covalent radii plus 0.1 Å, and hollows of different stacking aren't told apart. Wavenumbers are with the slab held still, so by the reduced mass the stretch of a bond to one of its atoms is too low, by up to about half where that atom is much the lighter.", "search": "The learned potential PET-MAD relaxed 112 starts, which were made by docking it at random sites. It then tried 96 changes to the lowest. Another learned potential relaxed 144 more starts. DFT relaxed 3 of the proposed structures.", "known_errors": ["Against 9 binding energies of H, O and small molecules on Ru, Rh and Ir, derived from measurements, the mean absolute error was 0.33 eV (29% of the mean size) in rev-vdW-DF2, 0.49 (43%) in r²SCAN+rVV10, 0.33 (29%) in optB88-vdW and 0.29 (25%) in RPBE. In rev-vdW-DF2, all of them were too strong. RPBE's error is mostly that of NH₃ and two alkanes, which it binds too weakly or not at all. In rev-vdW-DF2, 7 differences between them of over 0.2 eV (0.61 on average) were 25% off, and 100% had the right sign. So rev-vdW-DF2 missed our pass mark (0.2 eV and 25%, with differences under 50% off and 85% right in sign). Trends between faces are barely tested. No measured case had a halogen, a precursor or a large ligand, or was on Mo or a compound.", "A random 75 early fragments were searched again, about three times as hard and from another seed. In rev-vdW-DF2 that found a state over 0.1 eV lower (3% of a mean formation energy) in 6 of them, by at most 0.8 eV. The larger ones among them had had about 50 to 65 starts on PET-MAD, where later ones have 112."], "first_starts_that_became_something_else_on_PET-MAD": {"[C]1[C]2[CH][CH][CH]12*": 3}, "formation_energy_eV": {"reaction": "5 CH4(g) → cyclo[CCCHCHCH]* + 8.5 H2(g)", "rev-vdW-DF2": 4.7, "r²SCAN+rVV10": 5.39, "optB88-vdW": 4.77, "RPBE": 6.39, "range": "1.69 eV, 32% of their mean size (0.69 eV without RPBE)", "signs": "agree"}, "in_rev-vdW-DF2": {"bonded": "C to 1 Mo and 1 Si (×2); C to 1 Mo (×3)", "bonds_to_the_slab_Å": {"C1–Si(s)": [1.88], "C1–Mo(s)": [2.26], "C2–Si(s)": [1.88], "C2–Mo(s)": [2.26], "C3–Mo(s)": [2.36], "C5–Mo(s)": [2.41], "C7–Mo(s)": [2.35]}, "own_bonds_Å": {"C1–C2": 1.44, "C2–C3": 1.44, "C3–H4": 1.09, "C3–C5": 1.42, "C5–H6": 1.09, "C1–C7": 1.44, "C5–C7": 1.42, "C7–H8": 1.09}, "bader_charge_e": -1.73, "bader_charges_e": {"C1": -0.77, "C2": -0.77, "C3": -0.14, "H4": 0.06, "C5": -0.11, "H6": 0.07, "C7": -0.14, "H8": 0.06}, "work_function_eV": {"clean": 4.45, "with_it": 4.11}, "d_band_centre_of_the_bonded_atoms_when_clean_eV": -0.11, "largest_move_of_a_slab_atom_Å": 0.33, "wavenumbers_cm-1": "198 217 284 349 386 444 584 664 821 829 857 881 895 1013 1045 1102 1134 1244 1308 1364 1366 3086 3089 3125", "poses_and_their_eV_above_it_on_the_structures_mesh": [["C to 1 Mo and 1 Si (×2); C to 1 Mo (×3)", 0.0], ["C to 1 Mo and 1 Si (×2); C to 1 Mo (×3)", 0.29], ["C to 1 Mo and 1 Si (×2)", 0.64]], "structure_Å": "C1 0.00 0.00 1.60; C2 1.42 -0.27 1.60; C3 1.60 -1.57 2.21; H4 2.56 -2.05 2.42; C5 0.33 -2.09 2.57; H6 0.15 -3.04 3.07; C7 -0.66 -1.13 2.21; H8 -1.72 -1.22 2.41; Si(s) -0.53 1.08 0.15; Mo(s) 0.40 -1.72 0.19; Si(s) 2.31 0.54 0.16"}, "run_times": ["a search for a fragment's poses with the learned potential PET-MAD (92 atoms): 789 s on 16 vCPUs (AMD EPYC).", "relaxations with a learned potential, and not DFT (92 atoms): 21 s on one shared H100.", "rev-vdW-DF2 relaxation of a slab, 4 runs (84 to 92 atoms): 23 to 211 s each on 16 vCPUs (AMD EPYC, Intel Xeon).", "rev-vdW-DF2 single point on a slab, with a search for lower electronic states, 3 runs (84 to 92 atoms): 23 to 313 s each on 16 vCPUs (AMD EPYC, Intel Xeon).", "r²SCAN+rVV10 single point on a slab, with a search for lower electronic states, 2 runs (84 to 92 atoms): 89 to 175 s each on 16 vCPUs (AMD EPYC, Intel Xeon).", "optB88-vdW single point on a slab, with a search for lower electronic states, 2 runs (84 to 92 atoms): 34 to 42 s each on 16 vCPUs (AMD EPYC).", "RPBE single point on a slab, with a search for lower electronic states, 2 runs (84 to 92 atoms): 33 to 37 s each on 16 vCPUs (AMD EPYC).", "rev-vdW-DF2 force constants of an adsorbate by finite differences in the DFT code, 2 runs (92 atoms): 607 to 717 s each on 16 vCPUs (Intel Xeon)."]}